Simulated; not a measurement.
{"formula": "Ni15GaGe4", "space_group": "P4/mmm", "property": "orbital make-up of the electronic states", "method": {"name": "r²SCAN, with Löwdin's projections of the states", "program": "our DFT code", "known_error": "In our tests on 61 crystals, our DFT code and VASP agreed within 0.05 eV on a centre and 1 point on a share nine times in ten, but another choice of orbitals often changes a share by 10 to 60% of itself, and typically moves a centre by 0.1 eV, or by 0.3 for an early metal's d and 0.7 for a metal's p."}, "notes": ["Our DFT code projects the states on free atoms' orbitals, made orthogonal by Löwdin's method, and our own script averages over energy, so counts and shares are approximate.", "A shell's centre is the mean energy of the middle 80% of its filled states, over all its element's atoms, and its marks are the means around their 10% and 90% points. Its count includes its share of the bonds, so a formally empty shell has one too.", "Energies are from the Fermi level, and states are counted down to −12 eV, or −17 for Ga 4s, Ga 4p, Ge 4s and Ge 4p. A shell may have gaps between its marks, so its centre is a mean and needn't be a level. Weight in a distant band can pull a mark far out, and the centre too.", "Densities of states are of both spins, and are converged to about 5%, except beside narrow peaks and in dips. Those at the Fermi level are averaged over about 0.1 eV, so beside a steep edge they take in its tail.", "The rest of the states lies in shells that aren't named, such as most elements' outer s, or in no orbital, as between the atoms. Most metals' empty p shells aren't projected on, so their neighbours' counts and shares take in part of that weight."], "caution": "The crystal's structure or ground state is in some doubt; see the notes after the results.", "structure": {"cell": {"a": 3.534, "c": 17.669}, "sites": [["Ni", "1a", 0, 0, 0], ["Ni", "2e", 0, 0.5, 0.5], ["Ni", "2g", 0, 0, 0.2008], ["Ni", "2g", 0, 0, 0.4002], ["Ni", "4i", 0, 0.5, 0.1005], ["Ni", "4i", 0, 0.5, 0.3002], ["Ga", "1c", 0.5, 0.5, 0], ["Ge", "2h", 0.5, 0.5, 0.1993], ["Ge", "2h", 0.5, 0.5, 0.3999]], "relaxed_in": "r²SCAN", "starting_structure": "a calculated one from the Alexandria database"}, "values": {"filled_shells": {"Ni 3d": {"electrons_per_atom": 8.9, "centre_eV": -2.01, "lower_mark_eV": -4.0, "upper_mark_eV": -0.7}, "Ga 4s": {"electrons_per_atom": 1.3, "centre_eV": -7.42, "lower_mark_eV": -9.8, "upper_mark_eV": -2.0}, "Ga 4p": {"electrons_per_atom": 2.5, "centre_eV": -4.38, "lower_mark_eV": -7.6, "upper_mark_eV": -1.9}, "Ge 4s": {"electrons_per_atom": 1.5, "centre_eV": -9.79, "lower_mark_eV": -11.8, "upper_mark_eV": -3.2}, "Ge 4p": {"electrons_per_atom": 3.0, "centre_eV": -4.98, "lower_mark_eV": -7.4, "upper_mark_eV": -2.4}}, "states_at_the_fermi_level_per_eV_per_atom": 0.53, "mean_states_per_eV_per_atom_in_ranges_from_the_fermi_level": {"−1.5 to 0 eV": 2.01, "−0.3 to 0 eV": 0.68, "0 to 0.3 eV": 0.4, "0 to 1.5 eV": 0.44}, "shares_at_the_fermi_level_percent": {"Ni 3d": 96, "Ge 4p": 2, "the rest": 1}, "states_at_the_fermi_level_per_eV_per_atom_of_its_element": {"Ni 3d": 0.67, "Ga 4s": 0.009, "Ga 4p": 0.047, "Ge 4s": 0.002, "Ge 4p": 0.063}}, "ground_state": {"method": "r²SCAN", "program": "our DFT code", "energy_above_hull_meV_per_atom": 0, "magnetic_order": "ferromagnetic", "kind_of_order_is_decided_in_this_method": false}, "notes_on_the_results": {"notes": ["Within 1.5 eV of the Fermi level the density of states, per eV and atom and averaged over about 0.1 eV, is highest (3.33) at −1.30 eV. It stays above half of that from −1.58 to −0.68 eV, which reaches beyond those 1.5 eV. Within 1.5 eV of the Fermi level it is lowest (0.30) at +0.35 eV.", "The remaining notes are on the crystal's structure and ground state.", "The magnetic order is undecided, since the lowest states are too close to rank with confidence. DFT often gives a metal weak moments that the real one lacks, so this one's may not be real."]}, "run_times": {"this_property": ["Our DFT code, r²SCAN single point with density of states (20 atoms, 300 k-points, 1,444-point k-mesh for the density of states, spin-polarised): 3.1 min on 16 vCPUs (Intel Xeon)."]}}